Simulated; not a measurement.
{"formula": "CaI2", "space_group": "P-3m1", "property": "an insulator's quasiparticle gap, as photoemission measures it", "method": {"name": "G₀W₀, starting from the crystal as relaxed in r²SCAN+rVV10", "program": "dft", "settings": {"start": "r²SCAN"}, "as_run": ["G₀W₀ from r²SCAN, by the DFT code, on the structure that r²SCAN+rVV10 relaxed in the DFT code, with the screening's full dependence on frequency and without spin–orbit coupling or phonons."], "by_quantity": ["band gap, least direct gap: G₀W₀ from r²SCAN"], "in_general": "One step of many-body perturbation theory corrects a starting functional's band edges for screened exchange and correlation. Excitons, phonons and spin–orbit coupling, which usually lower absorption edges, are left out. Started from r²SCAN it averaged 0.1 eV above 24 simple solids' measured gaps, and started from HSE06 0.3, scattering by 0.2. From r²SCAN, shallow filled d levels left gaps too narrow, by 1.4 eV in CuCl and 0.5 in ZnO, probably partly because our basis is incomplete. The DFT code calculates the quasiparticle levels. Our own scripts extrapolate them in plane waves and k-points, interpolate the corrections onto the crystal's denser bands, and for heavy atoms may estimate spin–orbit coupling from its effect in r²SCAN."}, "notes": ["G₀W₀ from r²SCAN, by the DFT code, on the structure that r²SCAN+rVV10 relaxed in the DFT code, with the screening's full dependence on frequency and without spin–orbit coupling or phonons."], "values": {"band_gap_by_G₀W₀_from_r²SCAN_in_eV": 6.08, "least_direct_gap_by_G₀W₀_from_r²SCAN_in_eV": 6.67, "excess_of_the_least_direct_gap_over_the_band_gap_by_G₀W₀_from_r²SCAN_in_eV": 0.59}, "structure": {"cell": {"a": 4.468, "c": 6.973}, "sites": [["Ca", "1a", 0, 0, 0], ["I", "2d", "1/3", "2/3", 0.2541]], "relaxed_in": "r²SCAN+rVV10", "starting_structure": "a calculated one from the Materials Project"}, "notes_on_the_results": {"notes": ["Band gap by G₀W₀: 6.08 eV, indirect, from Γ to M. The least direct gap is 6.67 eV, at Γ.", "In r²SCAN without rVV10, G₀W₀'s two edge states lie 3.94 eV apart. With bare exact exchange in place of r²SCAN's exchange and correlation they would lie 11.3 eV apart, so screening takes back 5.2 eV. The quasiparticles' weights Z are 0.81 at the top and 0.82 at the bottom.", "Convergence: 64 k-points, with the screening and the empty bands cut off at 100 eV, give an unconverged 6.02 eV. Extrapolating the mesh, from 32 and 64 points, changes that by −0.01 eV. Extrapolating the basis, by runs with harder PAW files and cutoffs of up to 260 eV on a coarser mesh, and by a remainder that is fitted to higher cutoffs in small cells, changes it by +0.06 eV. The numerical error is about ±0.06 eV, mostly from the basis.", "Spin–orbit coupling narrows r²SCAN's gap by 0.28 eV, and with its effect on each edge G₀W₀ would give about 5.80 eV."], "on_the_method": {"caveats": ["The numerical error is about ±0.06 eV, mostly from the basis."], "uncertainty_of_the_calculation": {"band gap": "0.06 eV"}}}, "run_times": {"this_calculation": ["G₀W₀@r²SCAN quasiparticle energies with their ground state, 6 runs (3 atoms): from 9 s (2×2×2 k-mesh, 296 bands, 100 eV screening cutoff) to 3.1 min (2×2×2 k-mesh, 1,170 bands, 260 eV screening cutoff) on 4 vCPUs, summing to 7.6 min.", "r²SCAN+rVV10 single point with band energies, 2 runs (3 atoms, 100 k-points): 4 s (bands at 1 k-point) and 5 s (bands at 9 k-points) on 4 vCPUs (Intel Xeon).", "r²SCAN single point, 2 runs (3 atoms): 3 s (100 k-points) and 3 s (450 k-points) on 4 vCPUs.", "r²SCAN single point with band energies, 3 runs (3 atoms, 100 k-points): from 3 s (bands at 69 k-points) to 4 s (bands at 34 k-points) on 4 vCPUs, summing to 10 s.", "r²SCAN+SOC single point with band energies (3 atoms, 100 k-points, with a search for the band edges over many further k-points): 13 s on 16 vCPUs (AMD EPYC).", "Together these used 36 vCPU-minutes."]}}